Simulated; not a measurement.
{"formula": "Cu6PS5Br", "space_group": "R3c", "property": "elastic stiffness", "method": {"name": "r²SCAN, from the stresses under strains of about 1% with the atoms relaxed, at 0 K", "program": "dft", "known_error": "In our tests of r²SCAN on semiconductors and insulators without moments, the bulk modulus was typically 6% from the measured one (167 crystals), and the shear modulus 4%, mostly too high (57)."}, "notes": ["The constants are the independent ones, in Voigt's notation, with x along a and y in the plane of a and b.", "The first three moduli are a polycrystal's, as Hill's means of Reuss's and Voigt's bounds, and they give the sound speeds and the Debye temperature. The hydrostatic bulk modulus is a single crystal's, in the limit of zero pressure. The minimum conductivity is Cahill's estimate of what vibrations alone would carry in the same solid fully disordered, at high temperature, and isn't the crystal's.", "An elastically stable crystal can still have unstable vibrations.", "The remaining notes are on the crystal's structure and ground state.", "A measured crystal that otherwise matches it is reported with a distortion to a lower symmetry, which the calculated one lacks.", "r²SCAN binds monovalent Cu in halides too weakly against divalent Cu and the metal, by 0.3 to 0.5 eV for each Cu atom in our tests against measurement. So it makes the real CuCl, CuBr and CuI unstable, and halides with less Cu too stable.", "r²SCAN puts Cu's and Ag's filled d levels too high, so such a compound's gap is typically 0.6 to 1.1 eV too narrow, and can close."], "structure": {"cell": {"a": 6.803, "c": 33.612}, "sites": [["Cu", "18b", 0.0166, 0.3955, 0], ["Cu", "18b", 0.1651, 0.3654, 0.0743], ["P", "6a", 0, 0, 0.2458], ["S", "6a", 0, 0, 0.1843], ["S", "6a", 0, 0, 0.3666], ["S", "18b", 0.0054, 0.4864, 0.9337], ["Br", "6a", 0, 0, 0.4956]], "relaxed_in": "r²SCAN", "starting_structure": "a measured one from the Crystallography Open Database"}, "values": {"bulk_modulus_GPa": 75.3, "shear_modulus_GPa": 31.3, "young_modulus_GPa": 82.5, "poisson_ratio": 0.32, "elastically_stable": true, "elastic_constants_GPa": {"C11": 123, "C12": 56.4, "C13": 51.3, "C33": 115, "C44": 29.0, "C14": -4.6}, "density_g_per_cm3": 4.82, "hydrostatic_bulk_modulus_GPa": 75.2, "bulk_modulus_bounds_GPa": [75.2, 75.4], "shear_modulus_bounds_GPa": [30.9, 31.7], "universal_anisotropy_index": 0.12, "bulk_over_shear_modulus": 2.41, "young_moduli_along_x_y_z_GPa": [87.2, 87.2, 86.0], "linear_compressibilities_along_x_y_z_per_TPa": [4.16, 4.16, 4.96], "longitudinal_sound_speed_km_per_s": 4.93, "transverse_sound_speed_km_per_s": 2.55, "mean_sound_speed_km_per_s": 2.85, "debye_temperature_K": 328, "minimum_lattice_thermal_conductivity_W_per_m_K": 0.83}, "measured": ["Measured on Cu6PS5Br (F-43m): density 4.68 g/cm³ (298 K)."], "ground_state": {"method": "r²SCAN", "program": "dft", "energy_above_hull_meV_per_atom": 13, "magnetic_order": "none"}, "notes_on_the_results": {"notes": ["The remaining notes are on the crystal's structure and ground state.", "The crystal's relaxation began in space group Cc with 26 atoms in the primitive cell, and ended within 0.03 Å of the higher symmetry of space group R3c."]}, "run_times": {"this_property": ["r²SCAN relaxation in a fixed cell for the elastic constants, 9 runs (26 atoms, 48 k-points): from 14 s (1 step) to 1.8 min (6 steps) on 16 vCPUs, summing to 7.8 min."]}}